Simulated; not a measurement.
{"formula": "GdNi2Hg", "space_group": "Pmma", "property": "orbital make-up of the electronic states", "method": {"name": "r²SCAN, with Löwdin's projections of the states", "program": "our DFT code", "known_error": "In our tests on 61 crystals, our DFT code and VASP agreed within 0.05 eV on a centre and 1 point on a share nine times in ten, but another choice of orbitals often changes a share by 10 to 60% of itself, and typically moves a centre by 0.1 eV, or by 0.3 for an early metal's d and 0.7 for a metal's p."}, "notes": ["Our DFT code projects the states on free atoms' orbitals, made orthogonal by Löwdin's method, and our own script averages over energy, so counts and shares are approximate.", "A shell's centre is the mean energy of the middle 80% of its filled states, over all its element's atoms, and its marks are the means around their 10% and 90% points. Its count includes its share of the bonds, so a formally empty shell has one too.", "r²SCAN puts Gd's filled 4f states about 3 eV too high, and its empty ones too low.", "Energies are from the Fermi level, and states are counted down to −12 eV, or −17 for Gd 5d and Hg 5d. A shell may have gaps between its marks, so its centre is a mean and needn't be a level. Weight in a distant band can pull a mark far out, and the centre too.", "Densities of states are of both spins, and are converged to about 5%, except beside narrow peaks and in dips. Those at the Fermi level are averaged over about 0.1 eV, so beside a steep edge they take in its tail.", "The rest of the states lies in shells that aren't named, such as most elements' outer s, or in no orbital, as between the atoms. Most metals' empty p shells aren't projected on, so their neighbours' counts and shares take in part of that weight.", "The d shell of Gd is wide enough to take in part of the neighbours' states, so its weight in the filled states and at the Fermi level can be too high.", "These states are calculated without spin–orbit coupling, which would split Gd 4f and Hg 5d.", "The remaining notes are on the crystal's structure and ground state.", "r²SCAN can choose the wrong magnetic order in a metal."], "caution": "The crystal's structure or ground state is in some doubt; see the notes after the results.", "values": {"filled_shells": {"Gd 5d": {"electrons_per_atom": 2.5, "centre_eV": -2.59, "lower_mark_eV": -6.4, "upper_mark_eV": -0.5}, "Gd 4f": {"electrons_per_atom": 7.1, "centre_eV": -5.26, "lower_mark_eV": -5.3, "upper_mark_eV": -5.2}, "Ni 3d": {"electrons_per_atom": 8.9, "centre_eV": -1.83, "lower_mark_eV": -3.3, "upper_mark_eV": -0.7}, "Hg 5d": {"electrons_per_atom": 9.9, "centre_eV": -7.87, "lower_mark_eV": -8.2, "upper_mark_eV": -7.2}}, "states_at_the_fermi_level_per_eV_per_atom": 0.66, "mean_states_per_eV_per_atom_in_ranges_from_the_fermi_level": {"−1.5 to 0 eV": 1.44, "−0.3 to 0 eV": 0.7, "0 to 0.3 eV": 0.6, "0 to 1.5 eV": 0.6}, "shares_at_the_fermi_level_percent": {"Ni 3d": 48, "Gd 5d": 24, "Gd 4f": 1, "Hg 5d": 1, "the rest": 26}, "states_at_the_fermi_level_per_eV_per_atom_of_its_element": {"Gd 5d": 0.63, "Gd 4f": 0.037, "Ni 3d": 0.63, "Hg 5d": 0.027}}, "structure": {"cell": {"a": 4.98, "b": 3.991, "c": 7.027}, "sites": [["Gd", "2e", 0.25, 0, 0.2792], ["Ni", "2b", 0, 0.5, 0], ["Ni", "2e", 0.25, 0, 0.9033], ["Hg", "2f", 0.25, 0.5, 0.6465]], "relaxed_in": "r²SCAN", "starting_structure": "a calculated one, made by putting other elements into a structure from the Materials Project or the Crystallography Open Database and relaxing it with the learned potential PET-OMat"}, "ground_state": {"method": "r²SCAN", "program": "our DFT code", "energy_above_hull_meV_per_atom": 0, "magnetic_order": "antiferromagnetic", "kind_of_order_is_decided_in_this_method": false}, "notes_on_the_results": {"notes": ["Within 1.5 eV of the Fermi level the density of states, per eV and atom and averaged over about 0.1 eV, is highest (2.29) at −0.90 eV. It stays above half of that from −2.88 to −0.58 eV, which reaches beyond those 1.5 eV. Within 1.5 eV of the Fermi level it is lowest (0.52) at +0.35 eV.", "The remaining notes are on the crystal's structure and ground state.", "The magnetic order is undecided, since the lowest states are too close to rank with confidence."]}, "run_times": {"this_property": ["Our DFT code, r²SCAN single point with density of states (16 atoms, 189 k-points, 1,105-point k-mesh for the density of states, spin-polarised): 1.8 min on 16 vCPUs (Intel Xeon)."]}}